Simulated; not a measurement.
{"formula": "Pd2TiSn", "space_group": "Fm-3m", "property": "relaxed structure and ground state", "method": {"name": "optB88-vdW", "program": "VASP 6.6.1", "in_general": "The crystal is relaxed with density functional theory in VASP, a plane-wave PAW code, using optB88-vdW, a nonlocal van der Waals functional, with spin. DFT starts from a learned potential's guess (PET-MAD or PET-OMat) where that lies near the starting structure, and from the starting structure too where the guess goes far. A few collinear magnetic orders are tried wherever a moment survives, and the relaxation keeps the starting symmetry unless such an order lowers it. All this is at 0 K, for perfectly ordered crystals, without zero-point energy, spin–orbit coupling or a Hubbard U. VASP gives the energies, forces and stresses, and our own optimiser moves the atoms and the cell, with the stress corrected for the finite cutoff."}, "values": {"volume_Å3_per_atom": 16.84, "density_g_per_cm3": 9.35, "formation_energy_eV_per_atom": -0.58, "band_gap_eV": 0.0, "magnetic_order": "none"}, "structure": {"cell": {"a": 6.459}, "sites": [["Pd", "8c", 0.25, 0.25, 0.25], ["Ti", "4a", 0, 0, 0], ["Sn", "4b", 0.5, 0.5, 0.5]], "relaxed_in": "optB88-vdW", "starting_structure": "a calculated one from the Materials Cloud three-dimensional crystals database, as copied in the data set Massive Atomic Diversity", "before_relaxation": {"space_group": "Fm-3m", "cell": {"a": 6.374}, "sites": [["Pd", "8c", 0.25, 0.25, 0.25], ["Ti", "4a", 0, 0, 0], ["Sn", "4b", 0.5, 0.5, 0.5]]}}, "notes_on_the_results": {"notes": ["Relaxed Pd₂TiSn: space group Fm-3m, 4 atoms in the primitive cell, 16.84 Å³ per atom, 9.35 g/cm³", "Neighbours: Pd has 4 Sn at 2.80 Å, 4 Ti at 2.80 Å and 6 Pd at 3.23 Å. Ti has 8 Pd at 2.80 Å and 6 Sn at 3.23 Å. Sn has 8 Pd at 2.80 Å and 6 Ti at 3.23 Å.", "Formation energy: −0.580 eV per atom, from fcc Pd (space group Fm-3m, ferromagnetic in optB88-vdW, unlike the real metal), hcp Ti (space group P6_3/mmc) and grey Sn (space group Fd-3m).", "Magnetism: no moments. No lower state came from starting with parallel spins.", "Band gap (optB88-vdW): none, so it is a metal. The density of states at the Fermi level, averaged over about 0.1 eV, is 0.63 per eV per atom."]}, "run_times": {"this_calculation": ["VASP, optB88-vdW single point, 3 runs (4 atoms, light settings): from 26 s (4×4×4 k-mesh, spin-polarised) to 49 s (7×7×7 k-mesh, spin-polarised) on 16 vCPUs, summing to 1.9 min.", "The learned potential PET-OMat, finite-difference Hessian to precondition DFT's relaxation, 2 runs (4 atoms): 7 to 8 s each on 4 vCPUs (Intel Xeon).", "VASP, optB88-vdW relaxation, 2 runs (4 atoms, 3 steps): 77 s (7×7×7 k-mesh) and 2.5 min (12×12×12 k-mesh) on 16 vCPUs.", "VASP, optB88-vdW single point with band energies (4 atoms, 9×9×9 k-mesh, bands at 72 k-points): 61 s on 16 vCPUs (AMD EPYC).", "Together these used 1.8 vCPU-hours."]}}